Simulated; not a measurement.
{"formula": "Sr2SnSe3", "space_group": "Immm", "property": "effective masses", "method": {"name": "r²SCAN+rVV10 without spin–orbit coupling or phonons, as the bare bands' conductivity masses, averaged over each edge's carriers at 300 K", "program": "The DFT code and BoltzTraP2 26.3.1", "known_error": "In our tests against HSE06 with spin–orbit coupling, r²SCAN's mean masses were 8% off for the electrons of 12 semiconductors and 13% off for the holes of nine, which were mostly too light."}, "notes": ["A carrier's mass is the harmonic mean over directions.", "The distance to the next band is the least at one k-point, among the states within 0.1 eV of the edge.", "Spin–orbit coupling on its heavy atoms can change the masses markedly.", "Coordinates of k are in the reciprocal axes of the conventional cell.", "The remaining notes are on the crystal's structure and ground state.", "The gap in r²SCAN+rVV10 is typically 20 to 30% too narrow, by our tests."], "caution": "Some of these results are doubtful; see the notes after them.", "values": {"electron_mass_mₑ": 0.19, "electron_masses_by_direction_mₑ": {"along b": 0.066, "along a": 1.5, "along c": 6.4}, "electron_density_of_states_mass_mₑ": 0.99, "effective_density_of_conduction_states_at_300_K_per_cm3": 2.5e+19, "conduction_bottom_at": "zone-boundary point k = (0.5, 0.5, 0)", "distance_to_the_next_conduction_band_eV": 1.24, "hole_mass_mₑ": 0.38, "hole_masses_by_direction_mₑ": {"along b": 0.13, "along c": 3.9, "along a": 4.6}, "hole_density_of_states_mass_mₑ": 3.0, "effective_density_of_valence_states_at_300_K_per_cm3": 1.3e+20, "valence_top_at": "zone-boundary point k = (0, 0.5, 0.5)", "distance_to_the_next_valence_band_eV": 1.26}, "structure": {"cell": {"a": 4.367, "b": 6.161, "c": 13.13}, "sites": [["Sr", "4i", 0, 0, 0.3341], ["Sn", "2a", 0, 0, 0], ["Se", "2d", 0.5, 0, 0.5], ["Se", "4j", 0.5, 0, 0.1638]], "relaxed_in": "r²SCAN+rVV10", "starting_structure": "a calculated one from the Alexandria database"}, "ground_state": {"method": "r²SCAN+rVV10", "program": "dft", "energy_above_hull_meV_per_atom": 38, "magnetic_order": "none"}, "notes_on_the_results": {"notes": ["HSE06 puts the valence top near k = (0.11, 0.5, 0.5), so the holes' masses may differ from these."]}, "run_times": {"this_property": ["r²SCAN+rVV10 single point with band energies, 2 runs (6 atoms, 48 k-points): 6 s (bands at 1 k-point) and 11 s (bands at 65 k-points) on 4 vCPUs (AMD EPYC).", "r²SCAN+rVV10 single point with band energies, 5 runs (6 atoms, 48 k-points): from 8 s (bands at 155 k-points) to 13 s (bands at 320 k-points) on 16 vCPUs (AMD EPYC), summing to 57 s.", "BoltzTraP2, band interpolation and Boltzmann transport (6 atoms, 2 bands, 711 irreducible k-points): 31 s on 4 vCPUs (AMD EPYC).", "Together these used 18 vCPU-minutes."]}}